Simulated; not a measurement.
{"formula": "TiSnSe3", "space_group": "Pnma", "property": "band gap", "method": {"name": "HSE06, without phonons or spin–orbit coupling, but for the values that name the coupling", "program": "dft", "known_error": "In our tests on 27 semiconductors to which it gave under 1 eV, HSE06 missed the measured gap by 0.2 eV on average."}, "notes": ["HSE06's band edges were sought on its k-mesh, at points where the ground state's bands lie at or near their edges, and where its own levels pointed to a narrower gap. So a place that symmetry doesn't fix is usually taken from those bands, and is only rough.", "The change that spin–orbit coupling makes to the gap is from HSE06 made self-consistent with it.", "Coordinates of k are in the reciprocal axes of the conventional cell."], "caution": "The crystal's structure or ground state is in some doubt; see the notes after the results.", "values": {"band_gap_eV": 0.6, "gap_type": "indirect, but nearly direct", "valence_top_at": "near k = (0.23, 0, 0)", "conduction_bottom_at": "zone-boundary point k = (0.5, 0, 0)", "least_direct_gap_eV": 0.63, "least_direct_gap_at": "near k = (0.23, 0, 0)", "band_gap_with_spin_orbit_eV": 0.58, "least_direct_gap_with_spin_orbit_eV": 0.6}, "structure": {"cell": {"a": 9.383, "b": 3.713, "c": 14.115}, "sites": [["Ti", "4c", 0.155, 0.25, 0.048], ["Sn", "4c", 0.0503, 0.25, 0.6663], ["Se", "4c", 0.0157, 0.25, 0.8932], ["Se", "4c", 0.1783, 0.25, 0.4879], ["Se", "4c", 0.2555, 0.25, 0.2164]], "relaxed_in": "r²SCAN+rVV10", "starting_structure": "a calculated one from the Alexandria database"}, "ground_state": {"method": "r²SCAN+rVV10", "program": "dft", "energy_above_hull_meV_per_atom": 15, "band_gap_eV": 0.23, "band_gap_with_spin_orbit_eV": 0.2, "magnetic_order": "none"}, "notes_on_the_results": {"notes": ["At their nearest, the two edges' k-points lie 0.18 Å⁻¹ apart.", "The coupling changes the ground state's gap by at most a third, and on average narrows its direct gaps by under a third of the least one, so the bands are taken not to be inverted by it.", "The remaining notes are on the crystal's structure and ground state.", "The ground state's band edges weren't searched for again with spin–orbit coupling, so its gap with that may be too wide."]}, "run_times": {"this_property": ["HSE06 single point with band energies, 4 runs (20 atoms): from 31 s (24 k-points, bands at 5 k-points) to 38 s (32 k-points, bands at 7 k-points) on 32 vCPUs (AMD EPYC), summing to 2.3 min.", "HSE06 single point with band energies, 2 runs (20 atoms, 10 k-points, bands at 7 k-points): 23 to 30 s each on 16 vCPUs (AMD EPYC).", "HSE06 single point, 2 runs (20 atoms): 19 s (24 k-points) and 26 s (32 k-points) on 32 vCPUs (AMD EPYC).", "HSE06 single point (20 atoms, 10 k-points): 23 s on 16 vCPUs (AMD EPYC).", "HSE06+SOC single point with band energies, 2 runs (20 atoms, 24 k-points): 3.9 min (bands at 1 k-point) and 6.0 min (bands at 9 k-points) on 32 vCPUs (AMD EPYC).", "Together these used 7.2 vCPU-hours."]}}